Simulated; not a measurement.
{"title": "Selective deposition: a molecule's loss from a full layer of aniline on amorphous MoO₃ with 4.1 OH per nm² (a model of molybdenum's native oxide), by H₂O [water]", "notation": "A star marks what is bound to the surface. Where an atom or a bond is called the face's, it may be the layer's.", "scope": "Only a few sorts of loss were searched, and “the by-product” is whatever leaves the layer. No other isomer of what leaves was searched.", "series": [{"series": "Selective deposition: a molecule's loss from a layer of aniline on each surface, by H₂O [water]", "what_changes": "the surface"}, {"series": "Selective deposition: a molecule's loss from a layer of each inhibitor on amorphous MoO₃ with 4.1 OH per nm² (a model of molybdenum's native oxide), by H₂O [water]", "what_changes": "the inhibitor"}, {"series": "Selective deposition: a molecule's loss from a layer of aniline on amorphous MoO₃ with 4.1 OH per nm² (a model of molybdenum's native oxide), by each co-reactant", "what_changes": "the co-reactant"}], "method": {"slab": "The slab is a free film of fixed area, which a learned potential quenched from the melt, gave three split water molecules on top, and annealed. r²SCAN+rVV10 then relaxed it, and found no lower form in three anneals of 2 ps from 600 K. Its lower part is held, and its back is bare. It carries a layer of C₆H₆N from aniline, held by N–Mo bonds, in place of some of the face's OH (aniline + OH* → C₆H₆N* + H₂O), with 4 in the cell, or 2.7 per nm². Learned potentials proposed that packing, and it's full by our own criterion. For each sort of loss up to three molecules were tried, from the half that the potential finds better held (or the nearest pairs, for a disulfide), and the easiest is given. A weaker one may go sooner, and the last ones later. For this record DFT relaxed all but the 43 held atoms of the slab's 149 (Mo₂₄C₂₄H₂₆N₄O₇₁), in a periodic cell of 13.00 by 13.00 Å at 120° (1.46 nm²) that is 32.5 Å high.", "dft": "Plane-wave PAW DFT, with a cutoff of 540 eV (around which the plane waves fade out), the Γ point alone, Gaussian smearing of 0.01 eV and a dipole correction. Each gas is one molecule in a box, at the same cutoff. Structures were converged on r²SCAN+rVV10's own forces, to 0.03 eV/Å unless a doubt says otherwise, by our optimiser, in which a learned potential only chooses the next point. Each energy is then a single point with a search for lower electronic states, magnetic ones included. The values in HSE06-D3(BJ), optB88-vdW and rev-vdW-DF2 are such single points on r²SCAN+rVV10's structures, and not those methods' own minima or saddles. ωB97M-V was run only where r²SCAN+rVV10 gives the slab a gap of over 1.2 eV in all the states concerned.", "search_for_poses": "The bound state is the lowest unreacted one that the searches for reactions met, so only places near the reacting sites were tried.", "search_for_reactions": "The sorts of reaction were chosen by rule, from the molecule's groups and the face's sites. Each was searched with the potential PET-MAD (PET-MAD-S 1.6, learned from r²SCAN without spin), with D3(BJ) added, from many docked starts at a few sites of each kind, by climbing from half-made bonds and by driving them. DFT followed the likeliest paths of the likeliest sorts, going by their tops and by how firmly their products are held. A product is its own path's, where one was joined, and a lower one may lie at another site. No barrier was searched for between the gas, the bound state and a path's own start. A lower path, or another reaction altogether, may exist.", "warnings": "The optimiser's points go through the program's interface for dynamics, which can warn of a trajectory's energy whenever the search jumps to an unrelated structure. A real change of electronic state at a given structure shows against its single point, and is then listed as a doubt.", "states": "All of these are r²SCAN+rVV10's, unless a key names another method. An atom's number is its place in the cell, and a bonded neighbour is any atom within about 1.3 times the sum of the covalent radii, which at a saddle can be a mere contact. An imaginary wavenumber is from DFT's curvature along a direction that the optimiser's model gave, so its size is a lower limit. A slab's gap and edges are those of the whole thin slab at its k-points, surface states and underside included, so they aren't the material's own. Where a molecule has no bound empty level, its LUMO is a state of its box. The dipole is the whole cell's, and is positive where its positive end is on top. Positions are those of the molecule and the atoms that hold it, with the vacuum along +z."}, "known_errors": ["This method's transition states missed our check against measurements: r²SCAN+rVV10 put 18 of 19, mostly of small molecules on silicon and metals, lower against the gas than experiments do, and was off by 0.38 eV on average (76% of their mean size, or 3.7 decades in a rate at 250 °C), and rev-vdW-DF2 by 0.30 eV (59%). A second check judged r²SCAN+rVV10's mean errors by pass marks that we fixed beforehand. Its measurements are mostly of small molecules, and its desorptions mostly of weakly bound ones, near 200 K. The 55 free-energy barriers to desorption from metals were 22% off, mostly too high, which passes, but is no better than guessing one value for all (rev-vdW-DF2 was 30% off, mostly too low, and misses). Without Au and Ag r²SCAN+rVV10's error is 32%, which would miss. The 31 on bare oxides and graphite were 18% off, which passes (rev-vdW-DF2 was 29% off, and misses). The 20 prefactors of desorption were 1.5 decades off, mostly too high, which only just passes, but is no better than guessing one value for all. The 16 free-energy barriers to a first reaction on metals were 26% off, mostly too low, which misses (rev-vdW-DF2 was 26% off, mostly too low, and misses). The 14 free-energy barriers to a layer's decomposition on metals were 51% off, mostly too high, which misses, and is no better than guessing one value for all (rev-vdW-DF2 was 50% off, and misses). The worst was four times too high, in a perfect layer that left its fragments no free site, and 3 more layers gave no value. The 10 chances that a precursor reacts at a collision were 4.2 decades off, too high in 8, which misses, and is no better than guessing one value for all (rev-vdW-DF2 was 4.0 decades off, too high in 8, and misses). About half of those references are our estimates from the dose that saturates a face, whereas the calculation is for its best site. The 12 chances that H₂ or CH₄ reacts at a collision with a metal were 1.6 decades off, too high in 12, which passes (rev-vdW-DF2 was 1.0 decades off, too high in 10, and passes). The 43 full layers' densities were 27% off, which misses. On metals the outcome was right for 42 of 43 molecules that react on heating, and 18 of 27 that leave whole, which misses. Another 5 of its slowest cases hadn't ended. No rate was checked for a precursor of Mo, Ru or Hf, on a native oxide, or for any precursor on a layer.", "Outside the rates, energies are electronic ones, extrapolated to no smearing, with no zero-point, thermal or entropy terms and no spin–orbit coupling. They hold for this slab and coverage, and the slab's size wasn't varied for this case.", "The layer is one small, perfect patch, and its neighbours' rearranging adds noise to every energy. A molecule beside a gap, a step or an earlier loss may go much sooner. One that has made further bonds to the face or to its neighbours, which this layer leaves out, may go much later.", "These are calculated steps on ideal slabs, and no forecast of whether or where a film grows, even where the methods agree. A rule that we built on such steps called 22 of 50 published cases of selective deposition rightly (44%), where always saying “no selectivity” gets 25."], "doubts": ["This is one patch of 1.5 nm² of one glass, whose sites differ from each other and from other patches'. It has a hollow about 5 Å deep. All of its Mo is Mo(VI), where a real native oxide has lower oxides and the metal beneath it, which can take or give electrons.", "Some of these results are doubtful; see the notes after them."], "binding": {"value": {"quantity": "adsorption energy, which is negative where it binds. With its sign turned it's the barrier to desorption, if none lies in the way of adsorption", "eV": {"r²SCAN+rVV10": -0.63, "HSE06-D3(BJ)": -0.05, "optB88-vdW": -0.53, "rev-vdW-DF2": -0.45}, "agreement": "The slab's 4 methods with dispersion agree on the sign, and span 0.58 eV, or 92% of r²SCAN+rVV10's value."}, "held_by": "1 bond between its O and the face's Mo and 2 hydrogen bonds between its H and the face's O", "shortest_distances_Å": {"its O to the face's Mo": 2.44, "its H to the face's O": 1.96}, "states": {"the surface alone": {"bonded_neighbours_Å": {"Mo24": "O14 1.71, O81 1.77, O53 1.81, O11 1.82, O10 2.26", "O43": "Mo20 1.68"}, "bader_charges_e": {"Mo24": 2.8, "O43": -0.75}, "gap_eV": {"r²SCAN+rVV10": 0.65, "HSE06-D3(BJ)": 1.18}, "band_edges_from_the_vacuum_eV": {"r²SCAN+rVV10": {"highest_filled": -5.26, "lowest_empty": -4.61}, "HSE06-D3(BJ)": {"highest_filled": -5.59, "lowest_empty": -4.41}}, "dipole_e_Å": 1.36}, "the free molecule": {"bonded_neighbours_Å": {"O150": "H151 0.96, H152 0.96", "H151": "O150 0.96"}, "bader_charges_e": {"O150": -1.13, "H151": 0.57}, "homo_lumo_gap_eV": {"r²SCAN+rVV10": 7.22, "HSE06-D3(BJ)": 7.97}}, "the bound molecule": {"bonded_neighbours_Å": {"Mo24": "O14 1.71, O81 1.79, O53 1.82, O11 1.85, O10 2.35, O150 2.44", "O43": "Mo20 1.70", "O150": "H152 0.97, H151 0.97, Mo24 2.44", "H151": "O150 0.97"}, "bader_charges_e": {"Mo24": 2.81, "O43": -0.8, "O150": -1.21, "H151": 0.63, "sum over the atoms from the gas": 0.04}, "gap_eV": {"r²SCAN+rVV10": 0.73, "HSE06-D3(BJ)": 1.25}, "dipole_e_Å": 1.42}}, "vibrations": {"method": "r²SCAN+rVV10, harmonic, with imaginary wavenumbers written as negative", "moving_atoms": "H2O3", "zero_point_energy_less_the_reactants_eV": 0.11, "wavenumbers_per_cm": [3695, 3627, 1636, 901, 892, 628, 547, 346, 282, 262, 243, 238, 222, 215, 177]}, "positions_Å": "O10 18.94 2.48 12.05; O11 19.89 2.75 14.49; O14 19.42 -0.05 15.17; Mo20 15.70 1.63 13.08; Mo24 19.17 1.13 13.96; O43 16.20 3.03 13.90; O53 20.42 0.51 12.79; O81 17.53 0.74 13.36; O150 17.86 2.00 15.83; H151 17.20 2.65 15.55; H152 17.42 1.47 16.52"}, "notes_on_the_binding": ["HSE06-D3(BJ)'s values are less sure, since the program warned of the surface alone and the bound molecule (dispersion reference change)."], "reactions": [{"sort": "the group's replacement by the co-reactant", "equation": "C₆H₆N* + H₂O → aniline + OH*", "outcome": "DFT joined no sound path from the reactants to the product. Nor did it find a saddle near the proposed top.", "doubts": ["Some of these results are doubtful; see the notes after them."], "values": [{"quantity": "barrier, from the bound molecule to the constrained top", "eV": {"r²SCAN+rVV10": 0.75, "HSE06-D3(BJ)": 0.58, "optB88-vdW": 0.69, "rev-vdW-DF2": 0.6}, "agreement": "The slab's 4 methods with dispersion span 0.17 eV, or 23% of r²SCAN+rVV10's value."}, {"quantity": "energy of the constrained top, from the reactants apart", "eV": {"r²SCAN+rVV10": 0.12, "HSE06-D3(BJ)": 0.54, "optB88-vdW": 0.16, "rev-vdW-DF2": 0.16}, "agreement": "The slab's 4 methods with dispersion agree on the sign, and span 0.42 eV, or 350% of r²SCAN+rVV10's value."}, {"quantity": "reaction energy with the by-product in the gas, from the reactants apart", "eV": {"r²SCAN+rVV10": 0.12, "HSE06-D3(BJ)": 0.27, "optB88-vdW": 0.35, "rev-vdW-DF2": 0.16}, "agreement": "The slab's 4 methods with dispersion agree on the sign, and span 0.23 eV, or 192% of r²SCAN+rVV10's value."}], "notes": ["HSE06-D3(BJ)'s values are less sure, since the program warned of the surface before the step, the adsorbed complex, the surface after the step and the constrained top (dispersion reference change)."], "states": [{"state": "the constrained top", "lengths_Å": {"H97–N124": 1.29, "H151–O96": 1.61, "O150–Mo12": 2.45, "O150–H151": 1.0, "O96–H97": 1.2, "N124–Mo12": 2.08}, "bonded_neighbours_Å": {"Mo12": "O3 1.69, O22 1.70, O34 1.87, O150 2.45, N124 2.08", "O96": "H97 1.20, Mo16 1.84", "H97": "O96 1.20, N124 1.29", "N124": "H131 1.03, H97 1.29, C125 1.44, Mo12 2.08", "O150": "H152 0.96, H151 1.00, Mo12 2.45", "H151": "O150 1.00"}, "bader_charges_e": {"Mo12": 2.64, "O96": -1.13, "H97": 0.57, "N124": -1.27, "O150": -1.21, "H151": 0.64}, "gap_eV": {"r²SCAN+rVV10": 0.43, "HSE06-D3(BJ)": 0.91}, "dipole_e_Å": 1.56}, {"state": "the surface after the step", "is": "a minimum", "lengths_Å": {"O150–Mo12": 1.86}, "bonded_neighbours_Å": {"Mo12": "O3 1.69, O22 1.71, O150 1.86, O34 1.98, O96 2.28", "O150": "H152 0.99, Mo12 1.86"}, "bader_charges_e": {"Mo12": 2.73, "O150": -1.12}, "gap_eV": {"r²SCAN+rVV10": 0.39, "HSE06-D3(BJ)": 0.9}, "band_edges_from_the_vacuum_eV": {"r²SCAN+rVV10": {"highest_filled": -5.45, "lowest_empty": -5.07}, "HSE06-D3(BJ)": {"highest_filled": -5.79, "lowest_empty": -4.88}}, "dipole_e_Å": 1.1}], "positions_Å": {"the constrained top": "O3 8.76 2.58 18.53; Mo12 9.31 3.47 17.21; Mo16 10.86 8.13 16.10; O22 9.82 2.30 16.08; O34 7.93 4.33 16.29; O96 10.08 6.60 16.78; H97 10.71 5.61 17.05; N124 11.13 4.45 17.42; C125 11.93 4.56 18.61; C126 11.61 5.47 19.62; C127 12.44 5.58 20.72; C128 13.59 4.80 20.83; C129 13.90 3.90 19.82; C130 13.08 3.77 18.72; H131 11.73 4.06 16.68; H132 10.73 6.09 19.54; H133 12.19 6.29 21.50; H134 14.23 4.90 21.70; H135 14.79 3.28 19.89; H136 13.32 3.07 17.93; O150 8.74 5.42 18.57; H151 9.08 6.11 17.93; H152 7.78 5.49 18.57", "the surface after the step": "O3 9.79 4.58 18.48; Mo12 9.78 4.42 16.81; Mo16 10.59 8.13 16.11; O22 9.94 2.74 16.51; O34 7.88 4.54 16.24; O96 9.37 6.61 16.36; H97 8.51 6.69 15.89; O150 11.39 5.06 16.14; H152 12.13 4.43 15.99"}, "notes_on_the_results": {"doubts": ["Its top is no saddle, but a structure on the way that stands in for one, so it's rough."]}}], "rates": {"about": "Rates are by transition-state theory, from each named method's energies on r²SCAN+rVV10's structures, with a value for each temperature. The spread is the range of the methods' logarithms. rev-vdW-DF2 and optB88-vdW are close kin, so their agreement shows little. Gases are ideal, with their translation, rigid rotation, symmetry number and spin. Calculated vibrations are r²SCAN+rVV10's harmonic ones, of the whole molecule and of the surface's light atoms that it engages. A small imaginary one counts as real, and any under 50 cm⁻¹ is raised to that. Estimated vibrations come from a rule of ours, which turns a gas's rigid motions into soft vibrations and is fitted to calculated ones, so their prefactors are only typical ones. On 919 calculated states, most of them outside that fit, it misses the free energy's thermal part by 12% on average (about 13-fold in a rate at 280 °C), and by far more with bulky ligands, so it's shifted to match a like calculated state where there is one. Every site is taken to cover 0.2 nm², to match the calculated one, to ignore its neighbours and to trap each molecule that strikes it while it's empty. Desorption follows from that by detailed balance. “At once” marks a constant over kT/h, about 10¹³ s⁻¹, where this theory fails and no spread is given. A reaction's rate is how fast an unreacted site is converted for good, if that were its only reaction. A layer's group that leaves as a molecule counts as lost only once it's in the gas. The rate includes the wait for a molecule, so it can't exceed the collisions, and methods that all reach that limit may still differ on the barrier. Tunnelling, other conformers and a weakly bound molecule's free gliding are left out, so the spread isn't the whole error. These are single steps on an ideal face, and not rates of growth. An estimate of a top's vibrations is raised by 0.18 eV at 500 K, which is the median excess of the calculated ones in like losses.", "celsius": [150, 250, 350, 450], "gas_pressure_Pa": 10, "log10_collisions_with_a_site_per_second": [4.8, 4.7, 4.7, 4.7], "the_whole_molecule": {"vibrations": "calculated", "entropy_of_adsorption_J_per_mol_K_at_250_C_and_1_bar": -150, "desorption": {"log10_prefactor_per_second_at_250_C": 16.4, "arrhenius_activation_energy_eV_at_250_C": {"r²SCAN+rVV10": 0.52, "optB88-vdW": 0.42}, "log10_rate_constant_per_second": {"r²SCAN+rVV10": [10.2, 11.4, 12.2, 12.7], "rev-vdW-DF2": [12.4, "at once", "at once", "at once"], "optB88-vdW": [11.4, 12.3, 13.0, "at once"], "HSE06-D3(BJ)": ["at once", "at once", "at once", "at once"]}}, "log10_share_of_sites_taken_if_it_did_not_react": {"r²SCAN+rVV10": [-5.4, -6.7, -7.5, -8.1], "rev-vdW-DF2": [-7.6, -8.4, -9.0, -9.3], "optB88-vdW": [-6.6, -7.6, -8.3, -8.7], "HSE06-D3(BJ)": [-12.3, -12.3, -12.2, -12.1], "spread": [6.9, 5.6, 4.7, 4.0]}}, "reactions": [{"equation": "C₆H₆N* + H₂O → aniline + OH*", "note": "A constrained structure stands in for its transition state, so its rate is rough.", "vibrations": "calculated and estimated", "over_its_transition_state_from_the_bound_molecule": {"log10_prefactor_per_second_at_250_C": 13.3, "arrhenius_activation_energy_eV_at_250_C": {"r²SCAN+rVV10": 0.75, "rev-vdW-DF2": 0.6, "optB88-vdW": 0.68, "HSE06-D3(BJ)": 0.58}, "log10_rate_constant_per_second": {"r²SCAN+rVV10": [4.4, 6.1, 7.3, 8.1], "rev-vdW-DF2": [6.2, 7.5, 8.5, 9.2], "optB88-vdW": [5.2, 6.7, 7.8, 8.6], "HSE06-D3(BJ)": [6.4, 7.7, 8.6, 9.3], "spread": [2.0, 1.6, 1.3, 1.2]}}, "log10_chance_that_a_colliding_molecule_reacts_before_it_leaves": {"r²SCAN+rVV10": [-5.8, -5.3, -4.9, -4.6], "rev-vdW-DF2": [-6.2, -5.6, -5.2, -4.8], "optB88-vdW": [-6.2, -5.6, -5.2, -4.8], "HSE06-D3(BJ)": [-10.7, -9.3, -8.3, -7.5], "spread": [4.9, 4.0, 3.4, 2.9]}, "log10_rate_per_site_per_second": {"r²SCAN+rVV10": [-1.0, -0.6, -0.2, 0.1], "rev-vdW-DF2": [-1.4, -0.9, -0.5, -0.2], "optB88-vdW": [-1.4, -0.9, -0.5, -0.2], "HSE06-D3(BJ)": [-5.9, -4.5, -3.6, -2.8], "spread": [4.9, 3.9, 3.4, 2.9]}}]}, "notes_on_the_results": {"doubts": ["D3's coefficients for Mo switch near these structures, by a step of about 0.18 eV for each such atom, so HSE06-D3(BJ)'s values are less sure."]}, "run_times": ["r²SCAN+rVV10 relaxation, with the learned potential PET-MAD choosing the steps, 10 runs (138 to 152 atoms): 250 to 2,023 s each on 16 vCPUs (AMD EPYC, Intel Xeon).", "r²SCAN+rVV10 single point, with a search for lower electronic states, 7 runs (138 to 152 atoms): 217 to 819 s each on 16 vCPUs (AMD EPYC, Intel Xeon).", "r²SCAN+rVV10 relaxation of a molecule in the DFT code, with the learned potential PET-MAD choosing the steps, 2 runs (3 to 14 atoms): 14 to 133 s each on 8 vCPUs (AMD EPYC, Intel Xeon).", "r²SCAN+rVV10 single point of a molecule in the DFT code, with a search for lower electronic states, 2 runs (3 to 14 atoms): 15 to 149 s each on 8 vCPUs (AMD EPYC, Intel Xeon).", "search for the step's paths with the learned potential PET-MAD and D3(BJ) (152 atoms): 3,841 s on 32 vCPUs (AMD EPYC).", "r²SCAN+rVV10 search for saddles and their ends in the DFT code, with the learned potential PET-MAD choosing the steps (152 atoms): 25,476 s on 16 vCPUs (Intel Xeon).", "search for the lowest product with the learned potential PET-MAD and D3(BJ) (152 atoms): 565 s on 32 vCPUs (AMD EPYC).", "r²SCAN+rVV10 search near a path's top in the DFT code, with the learned potential PET-MAD choosing the steps (152 atoms): 711 s on 16 vCPUs (AMD EPYC).", "rev-vdW-DF2 single point, with a search for lower electronic states, 4 runs (138 to 152 atoms): 82 to 157 s each on 16 vCPUs (AMD EPYC, Intel Xeon).", "optB88-vdW single point, with a search for lower electronic states, 4 runs (138 to 152 atoms): 77 to 262 s each on 16 vCPUs (Intel Xeon).", "HSE06-D3(BJ) single point, with a search for lower electronic states, 4 runs (138 to 152 atoms): 646 to 1,616 s each on 16 vCPUs (AMD EPYC, Intel Xeon).", "anneals by molecular dynamics, and relaxations with a learned potential, and not DFT (138 atoms): 61 s on one shared H100.", "rev-vdW-DF2 single point of a molecule in the DFT code, with a search for lower electronic states, 2 runs (3 to 14 atoms): 9 to 24 s each on 8 vCPUs (AMD EPYC).", "optB88-vdW single point of a molecule in the DFT code, with a search for lower electronic states, 2 runs (3 to 14 atoms): 16 to 24 s each on 8 vCPUs (AMD EPYC).", "HSE06-D3(BJ) single point of a molecule in the DFT code, with a search for lower electronic states, 2 runs (3 to 14 atoms): 10 to 32 s each on 8 vCPUs (AMD EPYC).", "r²SCAN+rVV10 force constants by finite differences in the DFT code, 4 runs (138 to 152 atoms): 246 to 1,920 s each on 16 vCPUs (AMD EPYC, Intel Xeon).", "r²SCAN+rVV10 force constants by finite differences in the DFT code, 2 runs (3 to 14 atoms): 57 to 1,401 s each on 8 vCPUs (AMD EPYC, Intel Xeon)."]}